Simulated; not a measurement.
{"formula": "Ni2PtP", "space_group": "Cmcm", "property": "optical response and colour of a metal", "method": {"name": "r²SCAN", "program": "dft", "known_error": "In our tests on 21 metals, its reflectance near 633 nm missed the measured one by 4 percentage points in the median, but by 19 to 28 in copper, TiN and AuAl₂, and in an earlier test by 38 in VN."}, "notes": ["The spectrum is that of independent particles, without local fields or spin–orbit coupling. The free electrons' damping isn't calculated, but taken as 0.1 eV. The transitions between bands are smeared by 0.1 eV, and their lifetimes, which would smooth peaks and dips, are left out.", "A reflectance is a flat surface's at normal incidence, and the colour is that of its mirror reflection in daylight. They and ε are means over polarisations. The film is free-standing and has that mean ε, and the sunlight is AM1.5G. The sphere is far smaller than the wavelength, and a value for a range is a mean over photon energy.", "The lowest plasmon is taken as the first energy at which ε₁ rises through zero with an ε₂ under 2, or under 5 if that zero is sharp. The strongest peak of energy loss can lie far higher. Over 8 eV ε₁ often grazes zero, so the plasmon can be many eV wide, and another zero could have counted. Its energy hasn't been tested against measurement."], "structure": {"cell": {"a": 3.483, "b": 8.255, "c": 6.612}, "sites": [["Ni", "8f", 0, 0.1472, 0.055], ["Pt", "4c", 0, 0.4469, 0.25], ["P", "4c", 0, 0.735, 0.25]], "relaxed_in": "r²SCAN", "starting_structure": "a calculated one from the Alexandria database"}, "values": {"unscreened_plasma_energy_of_free_electrons_eV": 4.15, "least_unscreened_plasma_energy_over_polarisations_eV": 3.47, "polarisation_of_plasmon_and_onset": "along b", "lowest_plasmon_eV": 21.85, "interband_onset_eV": null, "reflectance_percent": {"450 nm": 45, "550 nm": 50, "633 nm": 56, "650 nm": 57}, "permittivity_at_633_nm": {"ε1": -2.5, "ε2": 20}, "interband_ε2": {"0.5 eV": 44, "0.75 eV": 42, "1 eV": 34, "1.25 eV": 26, "1.5 eV": 25, "2 eV": 19, "3 eV": 13, "5 eV": 7.6}, "plasmonic_quality_−ε1/ε2_at_633_nm": 0.13, "colour_CIELAB": {"L*": 76, "a*": 3, "b*": 6, "C*": 7}, "sunlight_absorbed_by_an_opaque_piece_percent": 44, "daylight_through_a_10_nm_film_percent": 28, "width_of_hyperbolic_range_eV": 0.0, "absorption_of_a_small_sphere_in_water_um2_per_um3": {"400 to 700 nm": 17, "700 to 1350 nm": 5.0}, "mean_interband_ε2_from_800_to_2500_nm": 34}, "ground_state": {"method": "r²SCAN", "program": "dft", "energy_above_hull_meV_per_atom": 0, "magnetic_order": "none"}, "notes_on_the_results": {"notes": ["The free electrons' plasma energy is 4.15 eV (3.5 along a, 5.2 along b and 3.5 along c). The plasmon is given for light polarised along b, where the crystal conducts best. That polarisation's ε₁ first rises through zero at 2.20 eV, but with an ε₂ of 12 that is too damped to count as a plasmon. The lowest zero that is sharp, or has little loss, is the plasmon at 21.85 eV.", "Up to 8 eV, the mean ε₂ of the transitions between bands has a local peak of 44 at 0.6 eV. For light polarised along b, the ε₂ of the transitions between bands is already over 1 at 0.3 eV, the lowest energy that is looked at, so no onset is given. A clear window, in which it stays under 1 just above the plasmon, is looked for only where the plasmon lies under 5 eV.", "At 633 nm, depending on the polarisation, it reflects 57% along a, 54% along b and 57% along c, a contrast of 4 points by the unrounded values.", "The absorption of a small sphere of it in water has no strong, clear peak between 0.5 and 5 eV, but rises to 46 μm² per μm³ by 5 eV. The sphere's plasmon needs ε₁ near −3.5 and a small ε₂.", "From 0.46 eV to 1.95 eV, ε₁ is negative for one polarisation and positive for another, and that is the widest of several such stretches. But to count as hyperbolic it has to be larger in size than ε₂ in both, and no such range is 0.05 eV wide. Within that stretch it comes nearest at 1.30 eV, where ε is 8.9 + 26i along a, −7.4 + 21i along b and −3.2 + 30i along c."]}, "run_times": {"this_property": ["r²SCAN single point with independent-particle optics (8 atoms, 640 k-points, 320-point k-mesh for the optics, 123 bands, k·p interpolation between the k-points): 2.2 min on 4 vCPUs (AMD EPYC)."]}}